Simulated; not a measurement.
{"formula": "Cs2SiTe2Se", "space_group": "C2/m", "property": "refractive index and optical absorption", "method": {"name": "r²SCAN+rVV10 by independent particles, moved to HSE06's gap, without excitons, local fields, phonons or spin–orbit coupling", "program": "dft", "known_error": "In our tests on 54 crystals with direct gaps over 1.2 eV, it missed the refractive index measured below the gap by 3% on average, while Abbe numbers were about a quarter too high, and absorption near the edge was often only half the measured."}, "notes": ["If p, d or f levels of Te form a band edge, spin–orbit coupling mixes them, which can brighten a weak or forbidden transition, though not one that parity forbids, and can shrink the spread between polarisations.", "The onsets share the error of HSE06's gap. In our tests on 150 semiconductors to which it gave 1 to 4 eV, HSE06 missed the measured gap by 0.3 eV on average, and was up to about 1 eV too narrow in ionic ones.", "Coordinates of k are in the reciprocal axes of the conventional cell.", "The remaining notes are on the crystal's structure and ground state.", "The gap in r²SCAN+rVV10 is typically 20 to 30% too narrow, by our tests."], "caution": "Some of these results are doubtful; see the notes after them.", "values": {"refractive_index_at_long_wavelengths": 2.13, "electronic_permittivity": 4.53, "refractive_index_at_589_nm": 2.26, "refractive_index_at_589_nm_by_polarisation": {"along b": 2.09, "at 59° from c": 2.3, "at 23° from a": 2.38}, "birefringence_at_long_wavelengths": 0.206, "birefringence_at_589_nm": 0.294, "abbe_number": null, "onset_of_direct_absorption_at_1_per_μm_eV": 2.86, "onset_above_band_gap_eV": 0.34, "onset_of_direct_absorption_at_10_per_μm_eV": 3.33, "direct_absorption_at_589_nm_per_μm": 0, "efficiency_of_an_ideal_solar_cell_0.5_μm_thick_by_direct_absorption_percent": 5.7}, "structure": {"cell": {"a": 14.877, "b": 7.654, "c": 10.807, "beta": 125.78}, "sites": [["Cs", "4i", 0.0831, 0, 0.3466], ["Cs", "4i", 0.2825, 0, 0.172], ["Si", "4i", 0.393, 0, 0.8271], ["Te", "4i", 0.2056, 0, 0.7655], ["Te", "4i", 0.4023, 0, 0.6078], ["Se", "4g", 0, 0.2731, 0]], "relaxed_in": "r²SCAN+rVV10", "starting_structure": "a calculated one from the Open Quantum Materials Database"}, "ground_state": {"method": "r²SCAN+rVV10", "program": "dft", "energy_above_hull_meV_per_atom": 1, "magnetic_order": "none"}, "notes_on_the_results": {"notes": ["Every transition is moved up by 0.50 eV, which makes the least direct gap 2.53 eV, as in HSE06. That is also its band gap.", "The transition across r²SCAN+rVV10's least direct gap, at the zone-boundary point k = (1, 0, −0.5), is forbidden or nearly so: its Kane energy 2|p|²/m is under 0.01 eV. The first transition at that point whose mean Kane energy is 1 eV or more lies 1.83 eV higher.", "Direct absorption that is under 1 per μm, but can still matter in a thick piece, begins at the least direct gap of 2.53 eV.", "Some polarisation reaches 1 per μm at 2.83 eV, and at 3.08 eV all of them do, a spread of 0.25 eV. The first polarisation lies at 5° from c and the last at 57° from c, 62° apart. In between, the strongest absorption falls back to 1.7 per μm, at 3.08 eV.", "Up to 10 eV, the mean ε₂, smoothed by 0.1 eV, has peaks of 3.1 at 4.1 eV, 5.6 at 5.3 eV and 8.4 at 7.0 eV.", "The mean index rises by 0.1252 from 656 to 486 nm, for an Abbe number of 10.1, which doesn't count, since the crystal absorbs at or near those wavelengths.", "Sunlight (AM1.5G) offers 5.9 mA/cm² above the band gap of 2.53 eV, of which a film 500 nm thick on a mirror, with no reflection at its front, absorbs 2.8. With only the radiative loss of a perfect absorber with that gap, a film's efficiency would be 5.7%.", "Spin–orbit coupling, which is left out, narrows the least direct gap by 0.12 eV, and may move the onsets by as much."]}, "run_times": {"this_property": ["HSE06 single point with band energies (12 atoms, 3×3×3 k-mesh, bands at 6 k-points): 46 s on 16 vCPUs (Intel Xeon).", "r²SCAN+rVV10 single point with independent-particle optics (12 atoms, 36 k-points, 153 bands, k·p interpolation between the k-points): 2.5 min on 4 vCPUs (Intel Xeon).", "r²SCAN+rVV10 single point with independent-particle optics (12 atoms, 36 k-points, 1 k-point for the optics, 27 empty bands): 74 s on 4 vCPUs (Intel Xeon).", "Together these used 27 vCPU-minutes."]}}